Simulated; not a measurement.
{"formula": "MnVO3", "space_group": "Cmcm", "property": "electric field gradients and quadrupole couplings", "method": {"name": "r²SCAN+U (U = 1.7 eV on Mn and 1 eV on V)", "program": "dft", "known_error": "In our tests on 74 crystals, none a known magnet or with a U, 83 quadrupole couplings lay typically 10% from the measured ones, but small ones can be far off, and in four salts with nearly degenerate d orbitals Fe's Mössbauer splittings were mostly 1.6 to 3 times too large."}, "notes": ["The gradients are for atoms at rest. Vzz is the tensor's principal value of largest size. A coupling is the size of eQVzz/h, for the isotope's tabulated quadrupole moment Q (Stone, IAEA, INDC(NDS)-0833, 2021). A site's number counts its element's sites in the structure's order.", "The gradients are those of the magnetic state, whose order, uneven filling of the orbitals or slight distortion can give a site a gradient or an asymmetry that the structure's symmetry forbids. Where it makes a site's atoms differ, the largest is given. An NQR line leaves out the hyperfine field of that order, which would split it.", "The remaining notes are on the crystal's structure and ground state.", "In our tests on oxides, the gap in r²SCAN with a U missed measured ones by 0.5 eV on average, and was about as often too wide as too narrow.", "r²SCAN+U can choose the wrong magnetic order, or give one to a crystal that really has none."], "caution": "Some of these results are doubtful; see the notes after them.", "structure": {"cell": {"a": 5.363, "b": 10.479, "c": 5.275}, "sites": [["Mn", "4c", 0, 0.0848, 0.25], ["V", "4c", 0, 0.4325, 0.25], ["O", "4c", 0, 0.2741, 0.25], ["O", "8e", 0.2676, 0, 0]], "relaxed_in": "r²SCAN+U (U = 1.7 eV on Mn and 1 eV on V)", "starting_structure": "a calculated one from the Alexandria database"}, "values": {"sites": {"Mn": {"Vzz_1e21_V_per_m2": 1.38, "asymmetry": 0.8, "isotope": "55Mn", "quadrupole_coupling_size_MHz": 11.0, "highest_NQR_line_MHz": 3.01}, "V": {"Vzz_1e21_V_per_m2": 7.73, "asymmetry": 0.06, "Vzz_axis": "along b (towards a neighbouring O)", "isotope": "51V", "quadrupole_coupling_size_MHz": 9.72, "highest_NQR_line_MHz": 2.08}, "O1": {"Vzz_1e21_V_per_m2": 2.09, "asymmetry": 0.15, "isotope": "17O", "quadrupole_coupling_size_MHz": 1.29, "highest_NQR_line_MHz": 0.387}, "O2": {"Vzz_1e21_V_per_m2": -1.16, "asymmetry": 0.51, "isotope": "17O", "quadrupole_coupling_size_MHz": 0.717, "highest_NQR_line_MHz": 0.206}}}, "ground_state": {"method": "r²SCAN+U", "program": "dft", "energy_above_hull_meV_per_atom": 8, "magnetic_order": "ferromagnetic"}, "notes_on_the_results": {"notes": ["By Löwdin's projections, V's d orbitals hold 3.26 electrons, and dxy + dx²−y² − (dxz + dyz)/2 − dz² is +0.42, with z along the axis of Vzz. These counts move charge from anions to cations, so they compare only between sites with like neighbours, and to about 0.03 electron. A positive imbalance makes Vzz more positive, but uneven p orbitals, which aren't counted, often outweigh it.", "Where the asymmetry is near 1, Vzz's sign and axis say little.", "The remaining notes are on the crystal's structure and ground state.", "The crystal's relaxation began in space group P-1 with 10 atoms in the primitive cell, and ended within 0.03 Å of the higher symmetry of space group Cmcm.", "The electrons with a U may settle in several states, and this is the lowest that a search found in this cell."]}, "run_times": {"this_property": ["r²SCAN+U single point with electric field gradients (10 atoms, 288 k-points, spin-polarised): 13 s on 16 vCPUs (AMD EPYC).", "r²SCAN+U single point (10 atoms, 288 k-points, spin-polarised): 16 s on 16 vCPUs (AMD EPYC).", "Together these used 7.7 vCPU-minutes."]}}